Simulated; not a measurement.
{"formula": "Ca3Rh2Zn3", "space_group": "Cmcm", "property": "Bader charges", "method": {"name": "r²SCAN, with Bader's analysis of the density", "program": "our DFT code", "known_error": "In our tests on over 100 crystals, our DFT code's and VASP's mean charges of an element differed by 0.01 e in the median, and by about 0.3 e at most, in perchlorates, where our DFT code's match a calculation with all the electrons."}, "notes": ["Sites are numbered by element in the order of the structure's list, and are given only where an element's atoms differ by 0.05 e or more.", "A Bader charge is not an oxidation state: in a salt it's usually smaller, and in an alloy it also counts how the atoms share the space.", "Our own script averages the atoms' charges, and gives any maximum of the density on a bond between two like atoms of a non-metal or metalloid to those atoms.", "Electrons between the atoms, as in an electride, count as an atom's unless the density has a maximum there."], "structure": {"cell": {"a": 4.382, "b": 10.343, "c": 14.861}, "sites": [["Ca", "4c", 0, 0.1217, 0.25], ["Ca", "8f", 0, 0.4151, 0.1033], ["Rh", "8f", 0, 0.2863, 0.5991], ["Zn", "4c", 0, 0.8139, 0.25], ["Zn", "8f", 0, 0.1311, 0.0381]], "relaxed_in": "r²SCAN", "starting_structure": "a calculated one from the Alexandria database"}, "values": {"mean_charges_e": {"Ca": 1.34, "Rh": -1.39, "Zn": -0.42}, "charges_of_unlike_sites_e": {"Zn1": -0.77, "Zn2": -0.24}, "mean_basin_volumes_Å3": {"Ca": 14.9, "Rh": 28.1, "Zn": 22.5}}, "ground_state": {"method": "r²SCAN", "program": "our DFT code", "energy_above_hull_meV_per_atom": 14, "magnetic_order": "none"}, "notes_on_the_results": {"notes": ["The remaining notes are on the crystal's structure and ground state.", "Another structure of this formula, one from Alexandria in space group Pnma, lies 10 meV per atom below the crystal."]}, "run_times": {"this_property": ["Our DFT code, r²SCAN single point with Bader charges (16 atoms, 288 k-points): 13 s on 16 vCPUs (AMD EPYC)."]}}